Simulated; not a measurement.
{"formula": "La2Pd2O5", "space_group": "P4_2/m", "property": "Raman spectrum", "method": {"name": "harmonic modes at Γ, from force constants, Born charges and Raman tensors by perturbation theory in r²SCAN, with Placzek's formula for a powder's areas at 532 nm and 300 K, off resonance", "program": "The DFT code, with our own scripts for the modes, their symmetries and their areas", "known_error": "In our tests on 40 insulators, half of 110 measured Raman lines were met within 1.4%, and nine in ten within 7%; the line of largest area was the one that is measured strongest in 8 of 10 crystals (whose spectra we took from memory), and no efficiency was set against a measured one."}, "notes": ["Strongest means of largest area. Widths aren't calculated, and a narrow line may stand taller.", "Only a few kinds of bond are examined in naming a mode's motion, so it may also stretch others.", "The remaining notes are on the crystal's structure and ground state.", "In our tests on compounds of Rh, Ir, Pd, Pt or Au with oxygen or a halogen, the gap in r²SCAN was typically 30 to 50% narrower than HSE06's, which may itself be too wide."], "caution": "Some of these results are doubtful; see the notes after them.", "structure": {"cell": {"a": 6.711, "c": 5.625}, "sites": [["La", "4j", 0.1078, 0.2632, 0], ["Pd", "4j", 0.4052, 0.6898, 0], ["O", "2e", 0, 0, 0.25], ["O", "8k", 0.2018, 0.5944, 0.2423]], "relaxed_in": "r²SCAN", "starting_structure": "a measured one from the Crystallography Open Database"}, "values": {"lines_allowed_by_symmetry": 21, "strongest_line_cm-1": 491, "strongest_line_percent_of_area": 27, "strongest_line_efficiency_1e-9_per_cm_per_sr": 510, "total_efficiency_1e-9_per_cm_per_sr": 1800, "lines": [{"frequency_cm-1": 98, "symmetry": "Ag", "area_percent_of_strongest": 12, "kinetic_energy_and_motion": "La 77%, Pd 16%"}, {"frequency_cm-1": 106, "symmetry": "Eg", "area_percent_of_strongest": 10, "kinetic_energy_and_motion": "La 81%"}, {"frequency_cm-1": 114, "symmetry": "Bg", "area_percent_of_strongest": 5, "kinetic_energy_and_motion": "La 77%, Pd 18%"}, {"frequency_cm-1": 145, "symmetry": "Bg", "area_percent_of_strongest": 19, "kinetic_energy_and_motion": "Pd 61%, La 22%, O 17%"}, {"frequency_cm-1": 158, "symmetry": "Ag", "area_percent_of_strongest": 2, "kinetic_energy_and_motion": "Pd 65%, La 23%"}, {"frequency_cm-1": 161, "symmetry": "Eg", "area_percent_of_strongest": 17, "kinetic_energy_and_motion": "Pd 64%, O 19%, La 17%"}, {"frequency_cm-1": 162, "symmetry": "Bg", "area_percent_of_strongest": 21, "kinetic_energy_and_motion": "Pd 53%, La 45%"}, {"frequency_cm-1": 172, "symmetry": "Bg", "area_percent_of_strongest": 19, "kinetic_energy_and_motion": "La 54%, Pd 41%"}, {"frequency_cm-1": 184, "symmetry": "Ag", "area_percent_of_strongest": 3, "kinetic_energy_and_motion": "Pd 96%"}, {"frequency_cm-1": 217, "symmetry": "Ag", "area_percent_of_strongest": 8, "kinetic_energy_and_motion": "La 97%"}, {"frequency_cm-1": 313, "symmetry": "Eg", "area_percent_of_strongest": 35, "kinetic_energy_and_motion": "O 92%"}, {"frequency_cm-1": 322, "symmetry": "Eg", "area_percent_of_strongest": 24, "kinetic_energy_and_motion": "O 95%"}, {"frequency_cm-1": 374, "symmetry": "Ag", "area_percent_of_strongest": 4, "kinetic_energy_and_motion": "O 91%"}, {"frequency_cm-1": 392, "symmetry": "Bg", "area_percent_of_strongest": 5, "kinetic_energy_and_motion": "O 95%"}, {"frequency_cm-1": 405, "symmetry": "Eg", "area_percent_of_strongest": 6, "kinetic_energy_and_motion": "O 99%"}, {"frequency_cm-1": 477, "symmetry": "Bg", "area_percent_of_strongest": 20, "kinetic_energy_and_motion": "O 81%, Pd 18%; stretches Pd–O"}, {"frequency_cm-1": 491, "symmetry": "Ag", "area_percent_of_strongest": 100, "kinetic_energy_and_motion": "O 97%"}, {"frequency_cm-1": 515, "symmetry": "Eg", "area_percent_of_strongest": 10, "kinetic_energy_and_motion": "O 89%; stretches Pd–O"}, {"frequency_cm-1": 522, "symmetry": "Ag", "area_percent_of_strongest": 29, "kinetic_energy_and_motion": "O 89%; stretches Pd–O"}, {"frequency_cm-1": 535, "symmetry": "Bg", "area_percent_of_strongest": 5, "kinetic_energy_and_motion": "O 96%"}, {"frequency_cm-1": 563, "symmetry": "Bg", "area_percent_of_strongest": 10, "kinetic_energy_and_motion": "O 100%; stretches Pd–O"}], "optical_modes_by_where_symmetry_allows_them": {"Raman": "7Ag + 8Bg + 6Eg", "infrared": "5Au + 7Eu", "neither Raman nor infrared": "5Bu"}, "mean_electronic_permittivity": 6.57}, "ground_state": {"method": "r²SCAN", "program": "dft", "energy_above_hull_meV_per_atom": 0, "magnetic_order": "none"}, "notes_on_the_results": {"notes": ["In the vibration at 491 cm⁻¹, with the largest move of an atom taken as 0.1 Å, the first-order changes of length include +0.04 to +0.06 Å for Pd–O (2.03 to 2.06 Å long, and changing most at 2.06), −0.09 to 0.00 Å for La–O (2.37 to 2.68 Å long, and changing most at 2.66) and −0.02 Å for Pd–Pd (2.85 Å long).", "For the three strongest lines, the sites with at least 15% of the kinetic energy are: O2 (97%) in the Ag line at 491 cm⁻¹; O2 (54%) and O1 (39%) in the Eg line at 313 cm⁻¹; O2 (89%) in the Ag line at 522 cm⁻¹. An element's sites are numbered in the structure's order.", "With a least direct gap of only 1.60 eV in r²SCAN, the Raman strengths are rough, and in our test a gap of 1.2 eV gave ZnO the wrong strongest line. They grow fast as a gap narrows, so any error in the gap shows in them, and a laser of 2.33 eV that is near the real gap, or above it, gives other strengths, by resonance.", "A separate calculation of its harmonic spectrum, by frozen waves, found no imaginary mode at its own wavevectors."]}, "run_times": {"this_property": ["r²SCAN DFPT Γ-point phonons, permittivity and Born charges with their ground state (18 atoms, 54 k-points, further k-points of its own for the field's response): 55 s on 16 vCPUs (AMD EPYC).", "r²SCAN DFPT Raman tensors and χ⁽²⁾ with their ground state (18 atoms, 4×4×4 k-mesh, further k-points of its own for the field's response): 1.9 min on 16 vCPUs (AMD EPYC).", "Together these used 46 vCPU-minutes."]}}